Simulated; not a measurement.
{"formula": "SnGeF6", "space_group": "C2/c", "property": "orbital make-up of the electronic states", "method": {"name": "r²SCAN, with Löwdin's projections of the states", "program": "our DFT code", "known_error": "In our tests on 61 crystals, our DFT code and VASP agreed within 0.05 eV on a centre and 1 point on a share nine times in ten, but another choice of orbitals often changes a share by 10 to 60% of itself, and typically moves a centre by 0.1 eV, or by 0.3 for an early metal's d and 0.7 for a metal's p."}, "notes": ["Our DFT code projects the states on free atoms' orbitals, made orthogonal by Löwdin's method, and our own script averages over energy, so counts and shares are approximate.", "A shell's centre is the mean energy of the middle 80% of its filled states, over all its element's atoms, and its marks are the means around their 10% and 90% points. Its count includes its share of the bonds, so a formally empty shell has one too.", "What a shell has below the lowest energy that is counted, as in the 2s bands of N, O and F, is left out, so its count can be short.", "Energies are from the valence-band top, and states are counted down to −12 eV, or −17 for Sn 5s and Ge 4s. A shell may have gaps between its marks, so its centre is a mean and needn't be a level. Weight in a distant band can pull a mark far out, and the centre too.", "The shares of the highest filled and the lowest empty state are means over any states that are degenerate with them. Those within 0.3 eV can differ, since a flatter band nearby can outweigh that state.", "The rest of the states lies in shells that aren't named, such as most elements' outer s, or in no orbital, as between the atoms.", "These states are calculated without spin–orbit coupling, which would split Sn 5p.", "The remaining notes are on the crystal's structure and ground state.", "The gap of a halide in r²SCAN is typically 25 to 35% too narrow, by our tests."], "structure": {"cell": {"a": 9.547, "b": 4.947, "c": 9.565, "beta": 103.26}, "sites": [["Sn", "4e", 0, 0.2384, 0.25], ["Ge", "4c", 0.25, 0.25, 0], ["F", "8f", 0.09, 0.4067, 0.8837], ["F", "8f", 0.1474, 0.0438, 0.5096], ["F", "8f", 0.1977, 0.3847, 0.1568]], "relaxed_in": "r²SCAN", "starting_structure": "a calculated one from the Alexandria database"}, "values": {"filled_shells": {"Sn 5s": {"electrons_per_atom": 1.8, "centre_eV": -2.31, "lower_mark_eV": -7.0, "upper_mark_eV": -0.1}, "Sn 5p": {"electrons_per_atom": 0.7, "centre_eV": -3.73, "lower_mark_eV": -6.3, "upper_mark_eV": -0.2}, "Ge 4s": {"electrons_per_atom": 0.5, "centre_eV": -8.45, "lower_mark_eV": -8.8, "upper_mark_eV": -7.0}, "Ge 4p": {"electrons_per_atom": 0.7, "centre_eV": -5.46, "lower_mark_eV": -6.6, "upper_mark_eV": -3.8}, "F 2p": {"electrons_per_atom": 5.6, "centre_eV": -3.52, "lower_mark_eV": -6.1, "upper_mark_eV": -2.2}}, "shares_within_0.3_eV_of_the_valence_band_top_percent": {"Sn 5s": 53, "F 2p": 38, "Sn 5p": 6, "Ge 4p": 1, "the rest": 2}, "shares_within_0.3_eV_of_the_conduction_band_bottom_percent": {"Sn 5p": 56, "Ge 4s": 17, "F 2p": 13, "the rest": 12}, "shares_of_the_highest_filled_state_percent": {"Sn 5s": 55, "F 2p": 37, "Sn 5p": 6, "the rest": 1}, "shares_of_the_lowest_empty_state_percent": {"Sn 5p": 61, "Ge 4s": 14, "F 2p": 12, "the rest": 13}}, "ground_state": {"method": "r²SCAN", "program": "our DFT code", "energy_above_hull_meV_per_atom": 0, "magnetic_order": "none"}, "run_times": {"this_property": ["Our DFT code, r²SCAN single point with density of states (16 atoms, 108 k-points, 1,014-point k-mesh for the density of states): 25 s on 16 vCPUs (AMD EPYC)."]}}